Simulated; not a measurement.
{"formula": "Sn2S3", "space_group": "Pnma", "property": "a calculation that gave no result", "of": "the cohesive energy", "method": {"name": "diffusion Monte Carlo on cohesion, starting from the crystal as relaxed in r²SCAN+rVV10", "program": "Quantum ESPRESSO 7.5; QMCPACK 4.4.0", "in_general": "Fixed-node diffusion Monte Carlo on LDA's orbitals with ccECP pseudopotentials, extrapolated from two supercells and two time steps, without vibrations or spin–orbit coupling. In our tests this set-up missed twelve simple crystals' measurements without zero-point energy (Goldzak et al., 2022) by 0.05 eV per atom on average and 0.12 at most. r²SCAN's average was 0.06. This set-up missed some compounds of Ti or later groups' metals by up to 0.8. Quantum ESPRESSO gives the crystal's orbitals and size corrections, and QMCPACK its energy. The free atoms are QMCPACK's on PySCF's orbitals, or PySCF's alone for H, Li, Be, Na and Mg. Our own scripts extrapolate the energies."}, "notes": ["Its times may leave out other runs that it had begun."], "structure": {"cell": {"a": 8.974, "b": 3.758, "c": 14.084}, "sites": [["Sn", "4c", 0.0213, 0.25, 0.1682], ["Sn", "4c", 0.163, 0.25, 0.5517], ["S", "4c", 0.0199, 0.25, 0.3935], ["S", "4c", 0.1633, 0.25, 0.996], ["S", "4c", 0.2844, 0.25, 0.7122]], "relaxed_in": "r²SCAN+rVV10", "starting_structure": "a measured one from the Crystallography Open Database"}, "notes_on_the_results": {"notes": ["The calculation failed on Sn₂S₃ in Pnma. In one of its supercells the walk, or the fit of its trial wavefunction, was unstable."]}, "run_times": {"this_calculation": ["Quantum ESPRESSO, LDA ground states without and with the KZK finite-size correction (20 atoms, 48 k-points, 110 Ry cutoff): 15 min on 16 vCPUs (Intel Xeon)."]}}